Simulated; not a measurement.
{"formula": "Sr2Ir4Sn3Sb", "space_group": "P-4m2", "property": "relaxed structure and formation energy", "method": {"name": "r²SCAN", "program": "our DFT code", "known_error": "On alloys and other crystals with few anions or none in our tests, it missed measured formation enthalpies by 0.05 eV per atom and volumes by 1.5% on average. Its competing phases and elements may have used any of our builds. Put on one zero, their energies agreed within 0.13 meV per atom in nine of ten, but about one magnetic run in fifty ended in another state."}, "notes": ["A learned potential took the relaxation's first steps, and DFT finished it. No distortion of lower symmetry was looked for, except any that an order of spins or orbitals brings, so the crystal may be unstable against one.", "The values with spin–orbit coupling rest on a further run, with no atom moved. All the others leave it out. In our tests on six compounds, our DFT code and VASP differed by 0.01 eV per atom on average in the coupling's effect on the formation energy.", "The hull is built from a list of measured and predicted phases of these elements, in the same method. Most of those were relaxed by a learned potential and then loosely by DFT, which in a few left the potential's cell as it was.", "In our tests the cohesive energies of 22 transition metals missed by 0.4 eV per atom on average, and a compound carries its elements' errors in proportion.", "The states at the Fermi level are averaged over about 0.1 eV.", "A label such as Ir1 counts that element's sites, in the structure's order.", "The formation energy is relative to fcc Sr (ferromagnetic in r²SCAN, unlike the real metal; the moments lower that metal by about 8 meV per Sr atom), fcc Ir, grey Sn and rhombohedral Sb.", "Our list of phases has no other structure of this formula, so none was compared.", "r²SCAN puts grey tin, the reference for Sn, about 0.1 eV per atom too far below white tin, the metal (against the real difference in Mehl et al., arXiv:2010.07168). So a metal's formation energy can be about 0.1 eV too high for each Sn atom, as our fit to measured intermetallics also finds, with a wide scatter. That changes its energy above the hull only where elemental Sn is a competing phase."], "structure": {"cell": {"a": 4.551, "c": 10.739}, "sites": [["Sr", "2g", 0, 0.5, 0.2442], ["Ir", "1a", 0, 0, 0], ["Ir", "1b", 0.5, 0.5, 0], ["Ir", "2g", 0, 0.5, 0.6256], ["Sn", "1c", 0.5, 0.5, 0.5], ["Sn", "2g", 0, 0.5, 0.8716], ["Sb", "1d", 0, 0, 0.5]], "relaxed_in": "r²SCAN", "before_relaxation": {"source": "a calculated one from the Alexandria database", "space_group": "P-4m2", "cell": {"a": 4.579, "c": 10.834}, "sites": [["Sr", "2g", 0, 0.5, 0.2453], ["Ir", "1a", 0, 0, 0], ["Ir", "1b", 0.5, 0.5, 0], ["Ir", "2g", 0, 0.5, 0.626], ["Sn", "1c", 0.5, 0.5, 0.5], ["Sn", "2g", 0, 0.5, 0.8713], ["Sb", "1d", 0, 0, 0.5]]}}, "values": {"formation_energy_eV_per_atom": -0.535, "energy_above_hull_meV_per_atom": 31, "cohesive_energy_eV_per_atom": 4.98, "band_gap_eV": 0.0, "states_at_fermi_level_per_eV_per_atom": 0.47, "unenhanced_sommerfeld_coefficient_mJ_per_K2_per_mol_of_atoms": 1.12, "density_g_per_cm3": 10.62, "volume_Å3_per_atom": 22.24, "magnetic_order": "none", "formation_energy_with_spin_orbit_eV_per_atom": -0.515, "band_gap_with_spin_orbit_eV": 0.0, "states_at_fermi_level_with_spin_orbit_per_eV_per_atom": 0.46, "dimensions_of_bonding": 3, "is_polar": false, "nearest_neighbours_Å": {"Ir–Sb": 2.64, "Ir–Sn": 2.64, "Sr–Sn": 3.45}, "neighbours": {"Sr": "6 Sn (4 at 3.45 and 2 at 3.57 Å), 8 Ir (4 at 3.47 and 4 at 3.51 Å) and 2 Sb at 3.57 Å [1 more Sn at 4.00 Å]", "Ir1 and Ir2": "4 Sn at 2.66 Å, 4 Ir at 3.22 Å and 4 Sr at 3.47 Å", "Ir3": "3 Sn at 2.64 Å, 2 Sb at 2.64 Å and 4 Sr at 3.51 Å", "Sn1": "4 Ir at 2.64 Å, 4 Sb at 3.22 Å and 4 Sr at 3.57 Å [distorted cuboctahedron]", "Sn2": "5 Ir (1 at 2.64 and 4 at 2.66 Å) and 4 Sr at 3.45 Å [1 more Sr at 4.00 Å]", "Sb": "4 Ir at 2.64 Å, 4 Sn at 3.22 Å and 4 Sr at 3.57 Å [distorted cuboctahedron]"}, "lowest_mixture_of_other_formulas": [{"formula": "SrIr4Sn6", "space_group": "I-42m", "share_of_atoms": 0.458, "formation_energy_eV_per_atom": -0.45, "structure_is_from": "OQMD"}, {"formula": "Sr4Sb3", "space_group": "Pbam", "share_of_atoms": 0.233, "formation_energy_eV_per_atom": -1.258, "structure_is_from": "OQMD"}, {"formula": "Ir", "share_of_atoms": 0.183}, {"formula": "SrIr2Sn2", "space_group": "P4/nmm", "share_of_atoms": 0.125, "formation_energy_eV_per_atom": -0.524, "structure_is_from": "OQMD"}], "energy_above_that_mixture_meV_per_atom": 31}, "notes_on_the_results": {"notes": ["No lower state came from starting with parallel or opposed spins."]}, "run_times": {"relaxation_and_ground_state": ["The learned potential PET-MAD, first guess at the structure, which DFT may not use (10 atoms): 9 s on 4 vCPUs (AMD EPYC).", "Our DFT code, r²SCAN single point, 9 runs: from 17 s (10 atoms, 144 k-points, light settings) to 61 s (20 atoms, 72 k-points, spin-polarised, light settings) on 4 vCPUs (AMD EPYC), summing to 4.8 min.", "Our DFT code, r²SCAN single point, 2 runs (20 atoms, 72 k-points, spin-polarised, light settings): 27 to 29 s each on 16 vCPUs (AMD EPYC).", "Our DFT code, r²SCAN relaxation (10 atoms, 192 k-points, 7 steps): 16 s on 16 vCPUs (AMD EPYC).", "Our DFT code, r²SCAN single point with band energies (10 atoms, 196 k-points, bands at 121 k-points): 9 s on 16 vCPUs (AMD EPYC).", "Our DFT code, r²SCAN single point with density of states (10 atoms, 147 k-points, 1,176-point k-mesh for the density of states): 15 s on 16 vCPUs (AMD EPYC).", "Our DFT code, r²SCAN+SOC single point with density of states (10 atoms, 147 k-points, 1,176-point k-mesh for the density of states): 49 s on 16 vCPUs (AMD EPYC).", "Together these used 58 vCPU-minutes."]}}